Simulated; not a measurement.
{"material": "amorphous Ge₄₃Se₃₆Te₂₁", "nominal_atomic_percent": {"Ge": 43.0, "Se": 36.0, "Te": 21.0}, "how_its_cells_were_made": "A learned potential (a NEP) cooled 6 melts of about 100 atoms (starting temperature 1200 K) at 0.7 K/ps, under 0.3 GPa, and another, PET-MAD, annealed them. VASP, in r²SCAN+rVV10 without spin, then relaxed each glass's atoms and volume at 0 K. The melts were cooled under a load, which was chosen to bring six trial glasses near their measured densities. So fast a quench leaves more disorder than a real glass has, and the composition may really crystallise or unmix.", "cell": "Number 4 of 6. One cell's values scatter about the glass's.", "atoms_in_the_cell": {"Ge": 43, "Se": 36, "Te": 21}, "structure": {"method": "A learned potential's quench, last relaxed in r²SCAN+rVV10 by our DFT code.", "cubic_cell_side_angstrom": 14.148, "positions_angstrom": {"Ge": [[11.29, 8.08, 7.84], [3.54, 4.29, 1.76], [7.57, 9.71, 6.38], [10.42, 6.73, 1.53], [0.44, 9.76, 12.79], [8.1, 8.7, 12.6], [10.41, 14.01, 12.15], [6.85, 6.27, 0.51], [11.4, 13.57, 2.77], [8.75, 5.58, 11.5], [13.65, 12.15, 5.69], [11.21, 1.8, 9.2], [6.68, 2.46, 6.27], [1.96, 9.85, 1.84], [13.33, 13.44, 10.25], [0.07, 3.95, 6.27], [13.84, 10.8, 2.1], [8.01, 6.63, 7.93], [10.54, 11.68, 9.03], [3.8, 6.27, 6.62], [3.84, 3.51, 12.0], [0.42, 6.42, 12.04], [7.39, 11.85, 13.57], [4.29, 7.73, 3.24], [0.21, 1.19, 2.86], [2.11, 14.06, 3.85], [1.23, 4.12, 9.41], [11.87, 4.15, 3.39], [12.14, 5.59, 8.46], [3.98, 11.34, 1.93], [7.85, 13.55, 5.31], [12.74, 2.97, 1.23], [7.47, 1.93, 11.56], [3.09, 11.62, 10.56], [4.24, 13.81, 13.36], [4.73, 9.23, 8.48], [3.45, 2.86, 5.4], [8.44, 1.83, 2.48], [3.98, 11.68, 6.39], [3.74, 0.72, 9.27], [14.05, 6.31, 0.45], [10.49, 7.5, 5.4], [9.94, 11.23, 3.12]], "Se": [[8.76, 4.81, 9.28], [11.8, 13.72, 8.13], [2.21, 8.64, 13.92], [0.17, 2.33, 7.99], [1.74, 11.8, 4.52], [6.16, 11.06, 8.14], [11.65, 11.97, 11.4], [5.62, 6.9, 8.5], [11.94, 3.62, 5.73], [5.67, 3.02, 10.43], [0.01, 8.53, 10.84], [8.93, 8.76, 8.51], [1.97, 8.13, 3.5], [4.36, 6.66, 1.02], [13.19, 4.89, 10.72], [3.13, 9.32, 6.79], [12.88, 0.32, 4.64], [12.36, 1.34, 11.44], [7.55, 10.7, 11.42], [10.63, 1.33, 1.35], [4.85, 3.12, 14.1], [6.13, 0.03, 6.76], [12.36, 10.19, 8.01], [4.89, 13.18, 10.88], [1.56, 3.91, 4.33], [6.65, 6.69, 12.05], [3.85, 9.36, 10.69], [8.73, 5.76, 5.84], [5.38, 2.61, 4.06], [12.71, 10.39, 4.13], [2.62, 0.75, 6.02], [4.87, 11.34, 13.79], [11.85, 5.1, 0.06], [5.29, 6.18, 4.66], [7.35, 8.73, 0.68], [4.04, 3.85, 7.45]], "Te": [[9.2, 1.6, 5.14], [1.98, 1.83, 11.14], [12.4, 6.75, 3.55], [9.44, 11.68, 6.17], [7.67, 12.85, 2.77], [1.36, 12.22, 12.48], [4.35, 13.84, 2.52], [6.94, 0.38, 13.68], [5.62, 9.98, 3.41], [12.5, 9.47, 0.27], [9.3, 4.56, 2.92], [1.27, 3.98, 0.32], [8.95, 8.63, 3.63], [0.35, 6.33, 7.32], [9.19, 3.44, 12.89], [3.05, 5.96, 11.41], [13.6, 13.22, 1.11], [10.38, 7.57, 11.92], [2.15, 12.64, 8.38], [8.75, 0.44, 9.83], [9.83, 11.21, 0.25]]}}, "density": {"method": "The volume that VASP's r²SCAN+rVV10 gave after the learned potential's quench.", "known_error": "It was about 4% under the measured density in 32 chalcogenide glasses and films.", "g_per_cm3": 5.07}, "thermal_conductivity": {"method": "Calculated by the harmonic theory of Allen and Feldman, in r²SCAN+rVV10 without spin, by our plane-wave PAW DFT code. That relaxed the cell's atoms again at its volume, to 0.003 eV/Å, and found its force constants by perturbation theory, at 300 eV and Γ. They were interpolated to 4×4×4 wavevectors, with the long-ranged forces of the Born charges. A mode's diffusivity sums its couplings to the others by the heat flux, and we gave that sum's delta function a Gaussian's standard deviation of 0.37 meV, which is four spacings of the lower half of the modes. The modes have Bose–Einstein statistics, and the structure is frozen at every temperature. Anharmonicity, the long free paths of sound waves, any electrons' heat and a film's interfaces are left out.", "known_error": "It usually reads low, and it failed its check on changes. For about 35 chalcogenide glasses and films at room temperature, it gave a median of about 0.75 of the measured value, and 0.6 to 1.15 for eight in ten. Most bulk selenides read about 0.7, as did Ge₂Sb₂Te₅, the best-measured film, while one laboratory's films and two Te-rich glasses mostly read high. It followed the changes among bulk Ge–Ga–Se glasses, but among like tellurides it did worse than assuming none. Other temperatures are unchecked, and many such glasses soften or crystallise below 600 K.", "at_300_k_w_per_m_k": 0.175, "along_x_y_and_z_at_300_k_w_per_m_k": [0.174, 0.197, 0.153], "by_temperature_w_per_m_k": {"100 K": 0.159, "150 K": 0.168, "200 K": 0.172, "250 K": 0.174, "300 K": 0.175, "400 K": 0.176, "500 K": 0.176, "600 K": 0.177}, "notes_on_the_results": {"cautions": ["It had an imaginary mode of 14.0 cm⁻¹ at Γ, and was pushed along that and relaxed again."]}}, "dielectric_response": {"method": "Perturbation theory in r²SCAN+rVV10 by our DFT code, on one shifted k-point, with the ions' part from the harmonic modes at Γ. One soft mode can dominate that part in a cell.", "known_error": "These weren't checked against measurements, and defect levels in a quenched cell's gap can inflate them. In 99 chalcogenide cells the electronic constant was a median 6% above that of a method in VASP, and the static one 9%. In this cell, the program warned that the k-points may be too few for this response.", "electronic_dielectric_constant": 14.1, "static_dielectric_constant": 30.7, "mean_born_charges_e": {"Ge": 2.34, "Se": -1.99, "Te": -1.37}}, "run_times": ["r²SCAN+rVV10 relaxation, perturbation theory with a field and Allen–Feldman sums in our DFT code (100 atoms): 1,940 s on 16 vCPUs (AMD EPYC)."]}